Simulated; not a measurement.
{"formula": "ZnTe", "space_group": "F-43m", "property": "point defect", "of": {"defect": "interstitial Cr"}, "method": {"name": "DD-RSH-CAM supercell at one k-point, with the atoms relaxed from where r²SCAN+rVV10 left them after a search in PBEsol, and corrected for its size, with r²SCAN+rVV10's changes of energy in a larger supercell of 128 atoms", "program": "Our DFT code for the hybrid's energies, with VASP 6.6.1 for the search and the defect's orbitals, our DFT code for the band gap and the permittivities, and pydefect 0.10.1 for the correction", "known_error": "Only four levels of V to Ni in semiconductors were checked, which were 0.5 eV from measured ones on average and up to 1.2; those tests had no larger supercell and no relaxation in the hybrid. This method failed a later check on impurities of many sorts, though it would have passed without the cases in Ge. It missed 6 of 24 measured levels, and we allowed at most a fifth. With each missed one put at a band edge, it was off by 19% of the gap on average, and a guess of mid-gap by 28%. That leaves out 82 more, which it hadn't settled or hadn't been run for. Of the 17 in hosts other than Ge it missed 3, and was off by 14%, against that guess's 25%. Those checks against measurement, and any on this hybrid's levels in the notes, took its energies from VASP, and weren't repeated with our DFT code's, which are used here."}, "notes": ["Charges from +4 to −4 were calculated, in a supercell of 54 atoms whose images lie 12.9 Å apart. There, at one mean-value k-point, away from Γ, VASP relaxed 50 defect structures with PBEsol, and then, with r²SCAN+rVV10, the best at each charge that the defect held. A relaxation stops, often at its first step in the second functional, once it is predicted to gain under 4 meV more in the first or 8 meV in the second, and that gain is counted. One that runs out of steps may have up to 50 meV left. The size correction (after Kumagai and Oba) uses a static permittivity of 10.3.", "Where Cr has a partly filled d or f shell, its levels are less sure, since its starting structures and spins come from semilocal functionals, and a hybrid too can misplace such a shell.", "The remaining notes are on the crystal's structure and ground state.", "The gap in r²SCAN+rVV10 is typically 20 to 30% too narrow, by our tests.", "With spin–orbit coupling a gap in r²SCAN+rVV10 is usually too narrow, so it needn't be nearer the real one than the gap without."], "caution": "Some of these results are doubtful; see the notes after them.", "values": {"host_band_gap_eV": 2.8, "stable_charges": null, "transition_levels": [{"charges": "+2/+1", "above_valence_band_eV": 0.51, "below_conduction_band_eV": 2.29}, {"charges": "+1/-2", "above_valence_band_eV": null, "below_conduction_band_eV": null}], "capture_of_a_carrier": {"charge_before": 2, "captures": "electron", "zero_phonon_line_eV": 2.29, "relaxation_energy_eV": 0.24, "mean_phonon_energy_meV": 18, "huang_rhys_factor": null, "classical_barrier_to_nonradiative_capture_eV": null, "emission_peak_if_radiative_eV": 2.05, "emission_width_at_300_K_eV": 0.27}}, "structure": {"cell": {"a": 6.082}, "sites": [["Zn", "4a", 0, 0, 0], ["Te", "4c", 0.25, 0.25, 0.25]], "relaxed_in": "r²SCAN+rVV10", "starting_structure": "a measured one from the Crystallography Open Database"}, "ground_state": {"method": "r²SCAN+rVV10", "program": "our DFT code", "energy_above_hull_meV_per_atom": 0, "magnetic_order": "none"}, "notes_on_the_results": {"notes": ["VASP then relaxed the perfect cell and ten of the defect's structures in DD-RSH-CAM, on the same lattice but without dispersion forces. The perfect cell's atoms hardly moved. The valence-band top is the perfect cell's highest level, moved by r²SCAN's step from its k-point to the true top, and the gap of 2.8 eV is DD-RSH-CAM's by our DFT code. These values leave out spin–orbit coupling, which narrows the ground state's gap by 0.28 eV. DD-RSH-CAM's share of exact exchange falls from 100% at short range to 13% at long range, which is the inverse of the crystal's electronic permittivity, and is half way between at 0.4 Å. Our DFT code then relaxed each of VASP's DD-RSH-CAM supercells further, with its own PAW files, starting from VASP's spins, and sought no other spin. The hybrid's structures, energies and forces, the potentials for its size corrections and the perfect cell's moves, gain and levels are all our DFT code's. VASP's runs give only the shapes and heights of the defect's orbitals, which decide whether a state counts, and the atoms' shares of the spin.", "With r²SCAN+rVV10, VASP also relaxed the states that are stable or nearly so in a larger supercell, of 128 atoms whose images lie 17.2 Å apart, and corrected them likewise. That changed their energies by −0.01 eV at +2, −0.01 eV at +1, +0.01 eV at 0, +0.02 eV at −1 and −0.43 eV at −2. DD-RSH-CAM wasn't run in that cell, and its energies at those charges are given the same changes.", "As the Fermi level rises through the gap, the defect's charge seems to go from +2 to +1, then −2. (+2/+1) lies 0.51 eV above the valence-band top and 2.29 eV below the conduction-band bottom. (+1/−2) isn't settled: at a charge of 0, a further electron may well be held like the one before it, but this method can't show by how much. The charge of −2 may not be stable at all, since the state at a charge of 0 may lie lower.", "Counting from the valence-band top, the study from r²SCAN+rVV10's energies, in HSE06's gap of 2.3 eV, has (+2/+1) at 0.20 eV; (+1/−2) unsettled at 2.26 eV. That puts (+2/+1) 2.12 eV below HSE06's conduction-band bottom. Not all of that study's levels are settled.", "At a charge of +2, with four unpaired electrons and 96% of the atoms' spin on one Cr, it has 4 Zn at 2.86 Å and 6 Te at 2.92 to 3.13 Å. At a charge of +1, with five unpaired electrons and 96% of the atoms' spin on one Cr, it has 4 Zn at 2.78 Å and 6 Te at 3.03 to 3.07 Å. At a charge of −2, with four unpaired electrons and 90% of the atoms' spin on one Cr, it has 3 Zn at 2.54 to 2.82 Å and 3 Te at 2.64 to 2.83 Å, and one Zn atom has moved 2.5 Å away from it.", "In DD-RSH-CAM some of the charge is in a band at a charge of +4 and +3, so those are left out.", "At a charge of +2 the defect can capture an electron from the conduction-band bottom, which frees 2.29 eV. The atoms then move, and give 0.24 eV to phonons, so the emission peaks at 2.05 eV. Of that relaxation, 0.05 eV is the correction for the cell's size, mostly for the ions' polarisation beyond it. The motion and its forces are only those within the cell. By the forces that set off that motion, the phonons' mean energy is 18 meV. That makes the band 0.15 eV wide at half its height in the cold, and 0.27 eV at 300 K. The classical barrier to capture and the Huang–Rhys factor are too sensitive to the small forces that were left on the initial structure to be given. Any error in DD-RSH-CAM's gap passes into these energies. Stiff modes rule the phonons' mean energy, so a Huang–Rhys factor made from it would be a lower bound. This isn't the light of a transition within Cr's own d or f shells, which wasn't calculated. This hybrid's light wasn't checked against measurement.", "These further numbers aren't settled. By DD-RSH-CAM's own states, at +4, +3, +2, +1, 0, −1, −2, −3 and −4, (+1/−2) lies 0.06 eV below the conduction-band bottom, and (+1/0) lies 0.24 eV inside the conduction band.", "Only its likeliest places were calculated, so a lower one may have been missed. At a charge of −2 it has pushed one Zn so far that it may have taken that atom's site, and left that atom as the interstitial. The two may then cost less apart. Only the nearest neighbours are listed, so longer bonds may be left out.", "This defect has no settled list of stable charges in r²SCAN+rVV10 or DD-RSH-CAM, so the functionals aren't compared on those, or on whether it has donor or acceptor levels. The one level that can be compared is (+2/+1): r²SCAN+rVV10, HSE06 and DD-RSH-CAM put it 9%, 8% and 18% of the way up their gaps, and differ by 10% of the gap. Levels that aren't settled in r²SCAN+rVV10, HSE06 or DD-RSH-CAM are left out of this comparison, and the functionals may differ more on those. These results aren't independent: each hybrid starts from r²SCAN+rVV10's structures and spins and tries no other charge, and r²SCAN+rVV10 takes HSE06's band edges."]}, "run_times": {"this_property": ["Our DFT code, r²SCAN DFPT permittivity and Born charges with their ground state (2 atoms, 7×7×7 k-mesh, further k-points of its own for the field's response): 11 s on 4 vCPUs (AMD EPYC).", "Our DFT code, RPA@r²SCAN dielectric matrix at one q-point with its ground state (2 atoms, 2×2×2 k-mesh, 505 empty bands, 150 eV screening cutoff): 3 s on 4 vCPUs (AMD EPYC).", "Our DFT code, DD-RSH-CAM single point (2 atoms, 6×6×6 k-mesh): 6 s on 16 vCPUs (AMD EPYC).", "Our DFT code, DD-RSH-CAM's screened stand-in single point with band energies (2 atoms, 6×6×6 k-mesh, bands at 3 k-points): 15 s on 16 vCPUs (AMD EPYC).", "Our DFT code, r²SCAN single point, 2 runs (2 atoms): 4 s (6×6×6 k-mesh) and 5 s (9×9×9 k-mesh) on 4 vCPUs (AMD EPYC).", "Our DFT code, r²SCAN single point with band energies, 3 runs (2 atoms): from 3 s (6×6×6 k-mesh, bands at 9 k-points) to 4 s (6×6×6 k-mesh, bands at 45 k-points) on 4 vCPUs (AMD EPYC), summing to 10 s.", "Our DFT code, HSE06 single point with band energies (2 atoms, 6×6×6 k-mesh, bands at 3 k-points): 14 s on 16 vCPUs (AMD EPYC).", "Our DFT code, r²SCAN DFPT Γ-point phonons, permittivity and Born charges with their ground state (2 atoms, 7×7×7 k-mesh, further k-points of its own for the field's response): 13 s on 4 vCPUs (AMD EPYC).", "pydefect, finite-size charge corrections, 78 runs: 1 to 4 s each on 4 vCPUs, summing to 3.0 min.", "pydefect, finite-size charge corrections, 2 runs: 3 s each on 16 vCPUs (AMD EPYC).", "Our DFT code, DD-RSH-CAM single point of a supercell, 2 runs (1 k-point): 98 s (55 atoms, spin-polarised) and 3.5 min (54 atoms) on 16 vCPUs (Intel Xeon).", "Our DFT code, DD-RSH-CAM further relaxation of a supercell's atoms, 12 runs (1 k-point): from 3.7 min (54 atoms, 1 step) to 49 min (55 atoms, spin-polarised, 5 steps) on 16 vCPUs (Intel Xeon), summing to 3.8 h.", "Its runs, timed or not, include those on the perfect crystal, and the semilocal search for the defect's structures."]}}